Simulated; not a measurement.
{"formula": "Zr5SnSb3", "space_group": "P6_3/mcm", "property": "Mössbauer parameters", "of": {"nucleus": "119Sn"}, "method": {"name": "r²SCAN", "program": "dft", "known_error": "In our tests its isomer shifts missed 27 measured ones by 0.12 mm/s on average, and its splittings were typically a quarter off, and too large for tin(II)."}, "notes": ["The parameters are for atoms at rest. Velocities are for the γ ray of 23.87 keV. The splitting has the sign of eQVzz, for the excited level's tabulated quadrupole moment Q of −132 mb (Stone, IAEA, INDC(NDS)-0833, 2021).", "The isomer shift is against CaSnO₃ or SnO₂, from the density at the nucleus by a straight line that is fitted to the measured shifts of 27 sites. How well it ranks similar crystals hasn't been tested.", "Spin–orbit coupling is left out, which can move the gradients at and beside Sn and Sb. In our tests it moved some heavy elements' by next to nothing, and Bi's in Bi₂Se₃ by over half."], "values": {"sites": {"Sn": {"isomer_shift_mm_per_s": 1.87, "quadrupole_splitting_mm_per_s": -1.46, "Vzz_1e21_V_per_m2": 17.6, "asymmetry": 0, "Vzz_axis": "along c (towards a neighbouring Sn)"}}}, "structure": {"cell": {"a": 8.817, "c": 5.913}, "sites": [["Zr", "4d", "1/3", "2/3", 0], ["Zr", "6g", 0.2813, 0, 0.25], ["Sn", "2b", 0, 0, 0], ["Sb", "6g", 0.612, 0, 0.25]], "relaxed_in": "r²SCAN", "starting_structure": "a calculated one from the Open Quantum Materials Database"}, "ground_state": {"method": "r²SCAN", "program": "dft", "energy_above_hull_meV_per_atom": 33, "magnetic_order": "none"}, "notes_on_the_results": {"notes": ["By Löwdin's projections, Sn's valence shell holds 1.32 s and 3.00 p electrons, of which the p orbital along the axis of Vzz holds 0.85 electrons, and the two across it 1.07 each on average. These counts move charge from anions to cations, so they compare only between sites with like neighbours, and to about 0.03 electron. In our tests such counts followed large changes of a gradient, but not always those of about 10%. In a few test crystals an s electron was worth about +3.6 mm/s of shift, and a p electron −0.4."]}, "run_times": {"this_property": ["r²SCAN single point with electric field gradients, 2 runs (18 atoms): 13 s (324 k-points) and 16 s (704 k-points) on 16 vCPUs (AMD EPYC).", "r²SCAN single point (18 atoms, 324 k-points): 15 s on 16 vCPUs (AMD EPYC).", "Together these used 12 vCPU-minutes."]}}